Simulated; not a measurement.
{"formula": "Sr2Sb2O7", "space_group": "Imma", "property": "infrared spectrum", "method": {"name": "r²SCAN, from the harmonic vibrations at Γ and the Born charges", "program": "dft", "known_error": "In our tests of r²SCAN on 200 measured infrared and Raman lines of 41 crystals, half of the frequencies were within 1.6% and nine in ten within 7%, soft ones worst, but no intensity was compared with a measurement."}, "notes": ["By symmetry, the optical modes are 6Ag + 4B1g + 5B2g + 6B3g, seen in Raman spectra alone; 13B1u + 11B2u + 10B3u, seen in infrared spectra alone; and 8Au, seen in neither.", "The lines are at their harmonic, transverse frequencies. Stability away from Γ wasn't calculated. Intensities are areas, averaged over directions and for a mole of the formula as it's written. A relative one has the largest as 100, and is null where symmetry forbids the line. Brackets give the direction of the field that is absorbed. Only the main shares of the kinetic energy are given. A line with no motion named may still stretch bonds.", "The values leave out spin–orbit coupling.", "The remaining notes are on the crystal's structure and ground state.", "The gap in r²SCAN is typically 20 to 30% too narrow, by our tests."], "caution": "Some of these results are doubtful; see the notes after them.", "structure": {"cell": {"a": 7.483, "b": 10.4, "c": 7.713}, "sites": [["Sr", "4a", 0, 0, 0], ["Sr", "4c", 0.25, 0.25, 0.25], ["Sb", "4b", 0, 0, 0.5], ["Sb", "4d", 0.25, 0.25, 0.75], ["O", "4e", 0, 0.25, 0.8467], ["O", "8h", 0, 0.0913, 0.2819], ["O", "16j", 0.203, 0.1188, 0.5695]], "relaxed_in": "r²SCAN", "starting_structure": "a calculated one from the Materials Project"}, "values": {"infrared_active_lines": 34, "strongest_line_cm-1": 647, "its_intensity_km_per_mol": 1121, "total_intensity_km_per_mol": 8013, "highest_polar_longitudinal_frequency_cm-1": 753, "lines": [{"frequency_cm-1": 60, "symmetry": "B1u (∥ c)", "relative_intensity": 3, "raman_active": false, "kinetic_energy": "Sr 89%"}, {"frequency_cm-1": 64, "symmetry": "B3u (∥ a)", "relative_intensity": 0, "raman_active": false, "kinetic_energy": "Sr 98%"}, {"frequency_cm-1": 89, "symmetry": "B2u (∥ b)", "relative_intensity": 3, "raman_active": false, "kinetic_energy": "Sr 86%"}, {"frequency_cm-1": 102, "symmetry": "Au", "relative_intensity": null, "raman_active": false, "kinetic_energy": "Sr 88%"}, {"frequency_cm-1": 113, "symmetry": "B1u (∥ c)", "relative_intensity": 6, "raman_active": false, "kinetic_energy": "Sr 72%, Sb 22%"}, {"frequency_cm-1": 114, "symmetry": "Au", "relative_intensity": null, "raman_active": false, "kinetic_energy": "Sb 45%, Sr 42%"}, {"frequency_cm-1": 116, "symmetry": "B2u (∥ b)", "relative_intensity": 1, "raman_active": false, "kinetic_energy": "Sb 47%, Sr 41%"}, {"frequency_cm-1": 119, "symmetry": "B3u (∥ a)", "relative_intensity": 0, "raman_active": false, "kinetic_energy": "Sr 70%, Sb 21%"}, {"frequency_cm-1": 134, "symmetry": "B2u (∥ b)", "relative_intensity": 5, "raman_active": false, "kinetic_energy": "Sr 49%, Sb 36%, O 15%"}, {"frequency_cm-1": 137, "symmetry": "B1u (∥ c)", "relative_intensity": 8, "raman_active": false, "kinetic_energy": "Sr 52%, Sb 30%, O 18%"}, {"frequency_cm-1": 148, "symmetry": "B3u (∥ a)", "relative_intensity": 2, "raman_active": false, "kinetic_energy": "Sr 58%, Sb 38%"}, {"frequency_cm-1": 161, "symmetry": "B1u (∥ c)", "relative_intensity": 1, "raman_active": false, "kinetic_energy": "Sr 46%, Sb 45%"}, {"frequency_cm-1": 165, "symmetry": "B1g", "relative_intensity": null, "raman_active": true, "kinetic_energy": "O 100%"}, {"frequency_cm-1": 167, "symmetry": "B3u (∥ a)", "relative_intensity": 0, "raman_active": false, "kinetic_energy": "Sb 71%, Sr 18%"}, {"frequency_cm-1": 168, "symmetry": "Au", "relative_intensity": null, "raman_active": false, "kinetic_energy": "Sb 59%, Sr 37%"}, {"frequency_cm-1": 185, "symmetry": "B3g", "relative_intensity": null, "raman_active": true, "kinetic_energy": "O 100%"}, {"frequency_cm-1": 197, "symmetry": "B1u (∥ c)", "relative_intensity": 15, "raman_active": false, "kinetic_energy": "Sb 48%, Sr 32%, O 20%"}, {"frequency_cm-1": 207, "symmetry": "B2u (∥ b)", "relative_intensity": 8, "raman_active": false, "kinetic_energy": "Sr 50%, O 36%"}, {"frequency_cm-1": 222, "symmetry": "B3u (∥ a)", "relative_intensity": 14, "raman_active": false, "kinetic_energy": "Sb 53%, O 35%"}, {"frequency_cm-1": 223, "symmetry": "B2u (∥ b)", "relative_intensity": 40, "raman_active": false, "kinetic_energy": "Sb 46%, O 43%"}, {"frequency_cm-1": 226, "symmetry": "Au", "relative_intensity": null, "raman_active": false, "kinetic_energy": "Sb 36%, O 35%, Sr 29%"}, {"frequency_cm-1": 229, "symmetry": "B1u (∥ c)", "relative_intensity": 0, "raman_active": false, "kinetic_energy": "Sr 50%, O 27%, Sb 23%"}, {"frequency_cm-1": 235, "symmetry": "B3g", "relative_intensity": null, "raman_active": true, "kinetic_energy": "O 100%"}, {"frequency_cm-1": 284, "symmetry": "B2u (∥ b)", "relative_intensity": 6, "raman_active": false, "kinetic_energy": "O 79%"}, {"frequency_cm-1": 287, "symmetry": "B2g", "relative_intensity": null, "raman_active": true, "kinetic_energy": "O 100%"}, {"frequency_cm-1": 288, "symmetry": "Au", "relative_intensity": null, "raman_active": false, "kinetic_energy": "O 89%"}, {"frequency_cm-1": 292, "symmetry": "B3u (∥ a)", "relative_intensity": 78, "raman_active": false, "kinetic_energy": "O 81%"}, {"frequency_cm-1": 294, "symmetry": "B1u (∥ c)", "relative_intensity": 3, "raman_active": false, "kinetic_energy": "Sb 74%, O 19%"}, {"frequency_cm-1": 301, "symmetry": "Ag", "relative_intensity": null, "raman_active": true, "kinetic_energy": "O 100%"}, {"frequency_cm-1": 326, "symmetry": "Ag", "relative_intensity": null, "raman_active": true, "kinetic_energy": "O 100%"}, {"frequency_cm-1": 327, "symmetry": "B1g", "relative_intensity": null, "raman_active": true, "kinetic_energy": "O 100%"}, {"frequency_cm-1": 330, "symmetry": "B1u (∥ c)", "relative_intensity": 27, "raman_active": false, "kinetic_energy": "O 69%, Sb 21%"}, {"frequency_cm-1": 344, "symmetry": "B3u (∥ a)", "relative_intensity": 0, "raman_active": false, "kinetic_energy": "O 92%"}, {"frequency_cm-1": 347, "symmetry": "Au", "relative_intensity": null, "raman_active": false, "kinetic_energy": "O 98%"}, {"frequency_cm-1": 348, "symmetry": "B2u (∥ b)", "relative_intensity": 76, "raman_active": false, "kinetic_energy": "O 54%, Sb 32%"}, {"frequency_cm-1": 356, "symmetry": "B2g", "relative_intensity": null, "raman_active": true, "kinetic_energy": "O 100%"}, {"frequency_cm-1": 376, "symmetry": "B3g", "relative_intensity": null, "raman_active": true, "kinetic_energy": "O 100%"}, {"frequency_cm-1": 379, "symmetry": "B1u (∥ c)", "relative_intensity": 9, "raman_active": false, "kinetic_energy": "O 75%, Sb 19%"}, {"frequency_cm-1": 383, "symmetry": "B2u (∥ b)", "relative_intensity": 2, "raman_active": false, "kinetic_energy": "O 57%, Sb 41%"}, {"frequency_cm-1": 386, "symmetry": "B1g", "relative_intensity": null, "raman_active": true, "kinetic_energy": "O 100%"}, {"frequency_cm-1": 410, "symmetry": "B3u (∥ a)", "relative_intensity": 96, "raman_active": false, "kinetic_energy": "O 57%, Sb 42%", "motion": "stretches Sb–O"}, {"frequency_cm-1": 410, "symmetry": "B2u (∥ b)", "relative_intensity": 3, "raman_active": false, "kinetic_energy": "O 95%"}, {"frequency_cm-1": 416, "symmetry": "Au", "relative_intensity": null, "raman_active": false, "kinetic_energy": "O 60%, Sb 39%"}, {"frequency_cm-1": 442, "symmetry": "B2g", "relative_intensity": null, "raman_active": true, "kinetic_energy": "O 100%"}, {"frequency_cm-1": 443, "symmetry": "B1u (∥ c)", "relative_intensity": 6, "raman_active": false, "kinetic_energy": "O 76%, Sb 22%"}, {"frequency_cm-1": 455, "symmetry": "Ag", "relative_intensity": null, "raman_active": true, "kinetic_energy": "O 100%"}, {"frequency_cm-1": 457, "symmetry": "B1u (∥ c)", "relative_intensity": 43, "raman_active": false, "kinetic_energy": "O 75%, Sb 25%"}, {"frequency_cm-1": 463, "symmetry": "Ag", "relative_intensity": null, "raman_active": true, "kinetic_energy": "O 100%"}, {"frequency_cm-1": 464, "symmetry": "B3g", "relative_intensity": null, "raman_active": true, "kinetic_energy": "O 100%"}, {"frequency_cm-1": 556, "symmetry": "B2g", "relative_intensity": null, "raman_active": true, "kinetic_energy": "O 100%", "motion": "stretches Sb–O"}, {"frequency_cm-1": 567, "symmetry": "B1g", "relative_intensity": null, "raman_active": true, "kinetic_energy": "O 100%", "motion": "stretches Sb–O"}, {"frequency_cm-1": 587, "symmetry": "B3g", "relative_intensity": null, "raman_active": true, "kinetic_energy": "O 100%", "motion": "stretches Sb–O"}, {"frequency_cm-1": 622, "symmetry": "B2u (∥ b)", "relative_intensity": 35, "raman_active": false, "kinetic_energy": "O 90%", "motion": "stretches Sb–O"}, {"frequency_cm-1": 637, "symmetry": "B3u (∥ a)", "relative_intensity": 57, "raman_active": false, "kinetic_energy": "O 94%", "motion": "stretches Sb–O"}, {"frequency_cm-1": 647, "symmetry": "B1u (∥ c)", "relative_intensity": 100, "raman_active": false, "kinetic_energy": "O 89%", "motion": "stretches Sb–O"}, {"frequency_cm-1": 649, "symmetry": "Ag", "relative_intensity": null, "raman_active": true, "kinetic_energy": "O 100%", "motion": "stretches Sb–O"}, {"frequency_cm-1": 661, "symmetry": "B2u (∥ b)", "relative_intensity": 63, "raman_active": false, "kinetic_energy": "O 90%", "motion": "stretches Sb–O"}, {"frequency_cm-1": 675, "symmetry": "B1u (∥ c)", "relative_intensity": 0, "raman_active": false, "kinetic_energy": "O 93%", "motion": "stretches Sb–O"}, {"frequency_cm-1": 687, "symmetry": "Au", "relative_intensity": null, "raman_active": false, "kinetic_energy": "O 95%", "motion": "stretches Sb–O"}, {"frequency_cm-1": 724, "symmetry": "B3u (∥ a)", "relative_intensity": 3, "raman_active": false, "kinetic_energy": "O 96%", "motion": "stretches Sb–O"}, {"frequency_cm-1": 753, "symmetry": "B3g", "relative_intensity": null, "raman_active": true, "kinetic_energy": "O 100%", "motion": "stretches Sb–O"}, {"frequency_cm-1": 770, "symmetry": "B2g", "relative_intensity": null, "raman_active": true, "kinetic_energy": "O 100%", "motion": "stretches Sb–O"}, {"frequency_cm-1": 776, "symmetry": "Ag", "relative_intensity": null, "raman_active": true, "kinetic_energy": "O 100%", "motion": "stretches Sb–O"}]}, "ground_state": {"method": "r²SCAN", "program": "dft", "energy_above_hull_meV_per_atom": 0, "magnetic_order": "none"}, "notes_on_the_results": {"notes": ["The second strongest line, at 410 cm⁻¹, is 96% as strong as the strongest, so a small error could make them change places.", "The Born charges, as means over directions and each element's atoms, are 2.56 for Sr, 4.91 for Sb and −2.14 for O."]}, "run_times": {"this_property": ["r²SCAN DFPT Γ-point phonons, permittivity and Born charges with their ground state (22 atoms, 4×4×4 k-mesh, 4×4×4 k-mesh for the density and further k-points of its own for the field's response): 74 s on 16 vCPUs (AMD EPYC)."]}}